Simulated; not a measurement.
{"formula": "Ba4Pd3Pt", "space_group": "Pmm2", "property": "orbital make-up of the electronic states", "method": {"name": "r²SCAN, with Löwdin's projections of the states", "program": "our DFT code", "known_error": "In our tests on 61 crystals, our DFT code and VASP agreed within 0.05 eV on a centre and 1 point on a share nine times in ten, but another choice of orbitals often changes a share by 10 to 60% of itself, and typically moves a centre by 0.1 eV, or by 0.3 for an early metal's d and 0.7 for a metal's p."}, "notes": ["Our DFT code projects the states on free atoms' orbitals, made orthogonal by Löwdin's method, and our own script averages over energy, so counts and shares are approximate.", "A shell's centre is the mean energy of the middle 80% of its filled states, over all its element's atoms, and its marks are the means around their 10% and 90% points. Its count includes its share of the bonds, so a formally empty shell has one too.", "Energies are from the Fermi level, and states are counted down to −12 eV, or −17 for Ba 5p. A shell may have gaps between its marks, so its centre is a mean and needn't be a level. Weight in a distant band can pull a mark far out, and the centre too.", "Densities of states are of both spins, and are converged to about 5%, except beside narrow peaks and in dips. Those at the Fermi level are averaged over about 0.1 eV, so beside a steep edge they take in its tail.", "The rest of the states lies in shells that aren't named, such as most elements' outer s, or in no orbital, as between the atoms. Most metals' empty p shells aren't projected on, so their neighbours' counts and shares take in part of that weight.", "The empty d shell of Ba is projected on for the shares, and not for the counts.", "The d shell of Ba is wide enough to take in part of the neighbours' states, so its weight at the Fermi level can be too high.", "These states are calculated without spin–orbit coupling, which would split Ba 5p and Pt 5d."], "values": {"filled_shells": {"Ba 5p": {"electrons_per_atom": 6.0, "centre_eV": -13.62, "lower_mark_eV": -14.0, "upper_mark_eV": -13.3}, "Pd 4d": {"electrons_per_atom": 9.7, "centre_eV": -2.31, "lower_mark_eV": -3.1, "upper_mark_eV": -1.4}, "Pt 5d": {"electrons_per_atom": 9.5, "centre_eV": -2.33, "lower_mark_eV": -3.1, "upper_mark_eV": -1.3}}, "states_at_the_fermi_level_per_eV_per_atom": 0.12, "mean_states_per_eV_per_atom_in_ranges_from_the_fermi_level": {"−1.5 to 0 eV": 0.68, "−0.3 to 0 eV": 0.3, "0 to 0.3 eV": 0.11, "0 to 1.5 eV": 0.53}, "shares_at_the_fermi_level_percent": {"Ba 5d": 44, "Pd 4d": 13, "Pt 5d": 5, "the rest": 37}, "states_at_the_fermi_level_per_eV_per_atom_of_its_element": {"Ba 5d": 0.11, "Pd 4d": 0.042, "Pt 5d": 0.047}}, "structure": {"cell": {"a": 4.412, "b": 4.682, "c": 11.74}, "sites": [["Ba", "1a", 0, 0, 0], ["Ba", "1b", 0, 0.5, 0.2723], ["Ba", "1c", 0.5, 0, 0.5009], ["Ba", "1d", 0.5, 0.5, 0.7811], ["Pd", "1a", 0, 0, 0.7077], ["Pd", "1b", 0, 0.5, 0.5716], ["Pd", "1c", 0.5, 0, 0.2082], ["Pt", "1d", 0.5, 0.5, 0.0647]], "relaxed_in": "r²SCAN", "starting_structure": "a calculated one from the Alexandria database"}, "ground_state": {"method": "r²SCAN", "program": "our DFT code", "energy_above_hull_meV_per_atom": 14, "magnetic_order": "none"}, "notes_on_the_results": {"notes": ["Within 1.5 eV of the Fermi level the density of states, per eV and atom and averaged over about 0.1 eV, is highest (1.26) at the lower end of that range. Within 1.5 eV of the Fermi level it is lowest (0.067) at +0.05 eV."]}, "run_times": {"this_property": ["Our DFT code, r²SCAN single point with density of states, 2 runs (8 atoms, 192 k-points, 1,260-point k-mesh for the density of states): 45 to 50 s each on 16 vCPUs (AMD EPYC).", "Of these, the runs added for the analysis of the shells (methods run: r²SCAN) used 12 vCPU-minutes.", "Of these, the runs added for the analysis of the Fermi level (methods run: r²SCAN) used 13 vCPU-minutes.", "A calculation may also rest on runs that weren't added for it."]}}